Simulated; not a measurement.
{"material": "YZn on Cd₂SeTe(001)", "family": "metallic compounds on III–V and II–VI semiconductors", "design": {"semiconductor": "Cd2SeTe", "face": "(001)", "contact": "YZn"}, "name": "YZn on Cd₂SeTe(001)", "semiconductor": "Cd2SeTe", "semiconductor_face": "(001)", "contact": "YZn", "contact_structure": "relaxed from COD 1541248", "contact_space_group": "Pm-3m", "spin": "none, so any magnetic order is left out", "terminating_element": null, "segregated_element": null, "method": "Periodic cells of alternating semiconductor and contact, each with two interfaces and its own orientation of the contact, which takes the strain. The learned potential PET-MAD chose each cell's endings and arrangement. Our DFT code then relaxed all but the semiconductor's middle in r²SCAN (PAW, 480 eV). A barrier joins r²SCAN's Fermi level to the bulk's HSE06 band edges through the electrostatic potential in that middle, with spin–orbit coupling in the valence edge. It and the interface energy are means of the cell's two interfaces. The interface energy is against the bulk semiconductor and the strained contact, whose strain energy is the learned potential's, at the chemical potentials given, which are in the middle of any range that is left free, and against the pure element for any added atoms. That with no reservoir has each cell at the potentials that favour it least, of those that the two crystals allow with the difference between the two mixed elements held as given. A relaxation has settled once its forces are under 0.12 eV/Å and the next step promises under 0.03 eV, or once they are under 0.35 eV/Å and two steps have gained under 0.03 eV.", "check_against_measurements": {"summary": "This method failed its comparison with measurements on such contacts. Against 47 published barriers of cleanly laid contacts on III–V crystals, nearly all pure metals and two on an antimony-covered face, it was 0.30 eV off (root mean square), and 0.19 eV too low on average. The difference between two contacts on one crystal was 0.22 eV off, which is worse than the 0.17 eV of predicting none, though the difference between two semiconductors under one metal did beat that. These compounds, the ordered alloys and interface energies are unchecked. So these values are this method's, and aren't known to be a real contact's.", "properties": {}}, "notes": ["every interface is clean and at 0 K; the search lets the outer 3 to 4 Å of each crystal mix, which for a reactive metal can take up most or all of the contact, as that may be only 11 Å thick", "the search is short and can miss the lowest arrangement, and the barriers have no image lowering or band bending", "the k-mesh is shifted to leave out the zone's centre, so states at a band's very edge aren't sampled; a negative barrier means that the Fermi level lies in the band, and its size is rough", "VASP supplied the band edges' small steps from the k-mesh to the true extrema, and the spin–orbit shift", "the two mixed elements' chemical potentials differ as the energies of formation of CdSe and CdTe do, or as nearly as the contact allows", "Cd₂SeTe is an ordered crystal, which stands for the alloy with equal parts", "a parent compound's calculated gap is 0.2 to 0.4 eV too narrow, so this crystal's is probably narrower than the real alloy's", "the comparison with measurements above has no II–VI crystal; in a separate one, electron barriers on ZnS, ZnTe and CdTe were nearly 0.4 eV too low"], "caution": "Some of these results are doubtful; see the notes after them.", "electron_barrier_eV": -0.34, "hole_barrier_eV": 1.43, "hse06_band_gap_eV": 1.1, "interface_energy_J_per_m2": -1.46, "interface_energy_with_no_reservoir_J_per_m2": -0.82, "values_are": "means over the cells", "cells_without_a_result": 0, "barrier_standard_error_eV": 0.11, "barrier_standard_error_is": "from the difference between a cell's two interfaces", "chemical_potentials_against_the_elements_eV": {"Cd": -0.55, "Se": -0.95, "Te": -0.55, "Y": -0.41, "Zn": -0.41}, "cells": [{"contact_face": "(110)", "contact_strains_percent": [-0.2, -5.9], "area_angstrom2": 101.3, "formula": "Cd40Se26Te22Y37Zn30", "electron_barrier_eV": -0.33, "hole_barrier_eV": 1.42, "interface_energy_J_per_m2": -1.51, "depth_of_the_deepest_atom_whose_bonding_differs_from_the_bulks_angstrom": 4.5, "k_mesh": [4, 4, 1], "largest_force_eV_per_angstrom": 0.064, "relaxation_settled": true, "thickest_mixed_layer_angstrom": 4.1, "contact_atoms": 67, "contact_atoms_over_3.6_angstrom_from_the_semiconductors": 33, "structure_from_the_learned_potential": {"lattice_angstrom": [[-9.0, 4.501, 0.0], [-4.5, -9.002, 0.0], [2.841, -4.417, 42.192]], "species": ["Zn", "Zn", "Zn", "Zn", "Y", "Zn", "Zn", "Zn", "Y", "Y", "Y", "Y", "Zn", "Zn", "Zn", "Y", "Zn", "Cd", "Y", "Se", "Y", "Cd", "Se", "Se", "Y", "Cd", "Y", "Se", "Te", "Se", "Y", "Cd", "Y", "Y", "Cd", "Te", "Te", "Te", "Te", "Te", "Cd", "Cd", "Cd", "Cd", "Cd", "Se", "Se", "Se", "Se", "Se", "Cd", "Cd", "Cd", "Cd", "Cd", "Te", "Te", "Te", "Te", "Te", "Cd", "Cd", "Cd", "Cd", "Cd", "Se", "Se", "Se", "Se", "Se", "Cd", "Cd", "Cd", "Cd", "Cd", "Te", "Te", "Te", "Te", "Te", "Cd", "Cd", "Cd", "Cd", "Cd", "Se", "Se", "Se", "Se", "Se", "Cd", "Cd", "Cd", "Cd", "Cd", "Te", "Te", "Te", "Te", "Te", "Cd", "Cd", "Cd", "Cd", "Cd", "Y", "Te", "Y", "Se", "Zn", "Se", "Se", "Y", "Y", "Se", "Y", "Y", "Se", "Se", "Y", "Y", "Y", "Y", "Y", "Y", "Zn", "Zn", "Zn", "Zn", "Zn", "Zn", "Y", "Zn", "Y", "Zn", "Y", "Zn", "Y", "Zn", "Y", "Zn", "Y", "Zn", "Y", "Zn", "Y", "Zn", "Y", "Zn", "Y", "Zn", "Y", "Zn", "Y", "Zn"], "cartesian_positions_angstrom": [[-4.451, -4.531, -19.124], [-10.958, -0.269, -19.376], [-8.566, 2.968, -19.378], [-5.697, -2.288, -19.286], [-10.072, -5.556, -18.938], [-7.025, -4.898, -19.157], [-11.454, -2.787, -19.382], [-3.602, 0.868, -18.949], [-8.682, -2.336, -18.67], [-2.634, -1.941, -18.626], [-5.173, -7.696, -18.477], [-6.412, 0.28, -18.196], [-9.24, 0.774, -17.975], [-8.545, 3.319, -17.046], [-11.217, -3.549, -16.969], [-2.634, -5.2, -16.503], [-8.542, -1.034, -16.071], [-8.166, -5.182, -16.686], [-5.89, -2.956, -16.417], [-5.616, -6.334, -15.918], [-3.261, 0.519, -15.96], [-6.098, 2.957, -15.674], [-3.158, -2.428, -15.835], [-5.948, -0.142, -15.323], [-13.027, -4.006, -14.693], [-8.694, 1.469, -15.074], [-9.634, -3.113, -14.214], [-6.87, -3.503, -13.803], [-3.107, -5.518, -13.52], [-2.034, 0.177, -13.415], [-2.205, -2.59, -13.132], [-6.61, 3.188, -12.853], [-6.263, -6.091, -12.973], [-6.943, -0.87, -12.807], [-11.659, -3.285, -11.682], [-8.867, -6.66, -11.275], [-8.836, 2.026, -11.173], [-4.541, -2.098, -11.164], [-9.004, -2.237, -11.03], [-4.92, -6.806, -10.374], [-8.943, -4.6, -9.322], [-4.428, 0.134, -9.383], [-4.514, -4.256, -9.24], [-8.993, -0.017, -9.181], [-9.044, 4.106, -9.171], [-11.223, -4.531, -7.871], [-11.259, 0.028, -7.821], [-6.77, -4.463, -7.794], [-6.681, 0.01, -7.863], [-2.3, -0.046, -7.791], [-6.75, 2.25, -6.324], [-11.251, -2.25, -6.324], [-6.75, -6.751, -6.324], [-6.75, -2.25, -6.324], [-2.25, -2.25, -6.324], [-4.5, 2.25, -4.631], [-9.0, -2.25, -4.631], [-4.5, -6.751, -4.631], [-4.5, -2.25, -4.631], [-9.0, 2.25, -4.631], [-9.0, -4.501, -2.94], [-9.0, 0.0, -2.94], [-4.5, -4.501, -2.94], [-4.5, 0.0, -2.94], [0.0, 0.0, -2.94], [-11.251, -4.501, -1.47], [-11.251, 0.0, -1.47], [-6.75, -4.501, -1.47], [-6.75, 0.0, -1.47], [-2.25, 0.0, -1.47], [-6.75, 2.25, 0.0], [-11.251, -2.25, 0.0], [-6.75, -6.751, 0.0], [-6.75, -2.25, 0.0], [-2.25, -2.25, 0.0], [-4.5, 2.25, 1.693], [-9.0, -2.25, 1.693], [-4.5, -6.751, 1.693], [-4.5, -2.25, 1.693], [-9.0, 2.25, 1.693], [-9.0, -4.501, 3.384], [-9.0, 0.0, 3.384], [-4.5, -4.501, 3.384], [-4.5, 0.0, 3.384], [0.0, 0.0, 3.384], [-11.251, -4.501, 4.854], [-11.251, 0.0, 4.854], [-6.75, -4.501, 4.854], [-6.75, 0.0, 4.854], [-2.25, 0.0, 4.854], [-6.75, 2.25, 6.324], [-11.251, -2.25, 6.324], [-6.75, -6.751, 6.324], [-6.75, -2.25, 6.324], [-2.25, -2.25, 6.324], [-4.58, 2.216, 8.076], [-8.836, -2.281, 8.231], [-4.412, -6.805, 7.967], [-4.573, -2.177, 8.107], [-9.123, 2.262, 8.233], [-8.018, 0.123, 9.695], [-9.843, -4.602, 9.723], [-12.607, -4.42, 9.894], [-5.119, 0.196, 10.109], [-4.385, -4.86, 10.007], [-2.6, -2.161, 10.382], [-2.008, 0.673, 10.388], [-6.672, -2.596, 10.755], [-8.709, -1.826, 12.555], [-4.822, -1.236, 12.631], [-10.43, 1.105, 12.602], [-6.932, -4.758, 12.815], [-7.436, 0.676, 12.884], [-9.993, -4.315, 12.855], [-12.354, -2.22, 13.005], [-4.155, -4.024, 13.068], [-6.149, -7.546, 13.12], [-4.702, 1.752, 13.218], [-7.973, 3.426, 13.461], [-6.939, -2.537, 14.809], [-10.392, -0.901, 14.803], [-10.075, 2.48, 15.108], [-4.768, -0.04, 15.462], [-7.903, -5.816, 15.527], [-12.479, -3.616, 15.542], [-7.874, 0.175, 15.806], [-3.926, -2.827, 15.728], [-6.679, 2.591, 15.797], [-9.572, -3.464, 15.804], [-4.921, -5.316, 15.861], [-1.919, 0.648, 15.924], [-2.473, -1.123, 18.331], [-3.885, 1.447, 17.862], [-6.882, 1.134, 18.326], [-8.566, 3.568, 17.823], [-3.786, -4.143, 18.26], [-5.505, -1.722, 17.848], [-8.453, -1.856, 18.192], [-9.816, 0.813, 17.719], [-5.388, -7.039, 18.277], [-6.781, -4.276, 17.789], [-10.029, -4.903, 18.195], [-11.334, -2.134, 17.774], [-9.18, 2.274, 20.675], [-1.621, 0.482, 20.941], [-4.739, -0.03, 20.499], [-6.081, 2.711, 21.044], [-10.618, -0.698, 20.613], [-3.29, -2.747, 20.989], [-6.244, -3.167, 20.7], [-7.653, -0.384, 21.096], [-12.196, -3.747, 20.44], [-4.551, -5.6, 21.03], [-7.66, -6.024, 20.288], [-9.244, -3.417, 20.845]]}, "structure_relaxed_in_r2scan": {"lattice_angstrom": [[-9.0, 4.501, 0.0], [-4.5, -9.002, 0.0], [3.031, -4.507, 42.201]], "species": ["Zn", "Zn", "Zn", "Zn", "Y", "Zn", "Zn", "Zn", "Y", "Y", "Y", "Y", "Zn", "Zn", "Zn", "Y", "Zn", "Cd", "Y", "Se", "Y", "Cd", "Se", "Se", "Y", "Cd", "Y", "Se", "Te", "Se", "Y", "Cd", "Y", "Y", "Cd", "Te", "Te", "Te", "Te", "Te", "Cd", "Cd", "Cd", "Cd", "Cd", "Se", "Se", "Se", "Se", "Se", "Cd", "Cd", "Cd", "Cd", "Cd", "Te", "Te", "Te", "Te", "Te", "Cd", "Cd", "Cd", "Cd", "Cd", "Se", "Se", "Se", "Se", "Se", "Cd", "Cd", "Cd", "Cd", "Cd", "Te", "Te", "Te", "Te", "Te", "Cd", "Cd", "Cd", "Cd", "Cd", "Se", "Se", "Se", "Se", "Se", "Cd", "Cd", "Cd", "Cd", "Cd", "Te", "Te", "Te", "Te", "Te", "Cd", "Cd", "Cd", "Cd", "Cd", "Y", "Te", "Y", "Se", "Zn", "Se", "Se", "Y", "Y", "Se", "Y", "Y", "Se", "Se", "Y", "Y", "Y", "Y", "Y", "Y", "Zn", "Zn", "Zn", "Zn", "Zn", "Zn", "Y", "Zn", "Y", "Zn", "Y", "Zn", "Y", "Zn", "Y", "Zn", "Y", "Zn", "Y", "Zn", "Y", "Zn", "Y", "Zn", "Y", "Zn", "Y", "Zn", "Y", "Zn"], "cartesian_positions_angstrom": [[-4.47, -4.544, -19.161], [-10.904, -0.153, -19.384], [-8.647, 3.031, -19.385], [-5.745, -2.316, -19.32], [-10.193, -5.52, -18.993], [-7.056, -4.882, -19.242], [-11.548, -2.658, -19.36], [-3.614, 0.923, -18.913], [-8.732, -2.33, -18.697], [-2.708, -1.897, -18.606], [-5.242, -7.666, -18.424], [-6.413, 0.293, -18.168], [-9.243, 0.864, -17.933], [-8.544, 3.286, -17.033], [-11.294, -3.564, -17.002], [-2.696, -5.218, -16.58], [-8.517, -0.972, -16.202], [-8.135, -5.33, -16.809], [-5.927, -3.011, -16.444], [-5.657, -6.342, -15.89], [-3.328, 0.48, -15.886], [-6.065, 2.954, -15.745], [-3.204, -2.467, -15.816], [-6.004, -0.196, -15.253], [-13.006, -4.049, -14.694], [-8.624, 1.471, -15.03], [-9.645, -3.136, -14.43], [-6.923, -3.478, -13.8], [-3.069, -5.543, -13.558], [-2.028, 0.167, -13.383], [-2.137, -2.624, -13.176], [-6.486, 3.185, -12.921], [-6.244, -6.088, -13.012], [-6.882, -0.927, -12.696], [-11.547, -3.308, -11.727], [-8.829, -6.657, -11.196], [-8.769, 2.038, -11.162], [-4.468, -2.133, -11.116], [-8.964, -2.223, -10.895], [-4.846, -6.836, -10.414], [-8.917, -4.594, -9.28], [-4.418, 0.119, -9.374], [-4.495, -4.311, -9.245], [-8.99, 0.015, -9.165], [-9.038, 4.113, -9.173], [-11.212, -4.528, -7.837], [-11.254, 0.03, -7.782], [-6.736, -4.472, -7.756], [-6.665, 0.014, -7.826], [-2.293, -0.041, -7.762], [-6.75, 2.25, -6.324], [-11.251, -2.25, -6.324], [-6.75, -6.751, -6.324], [-6.75, -2.25, -6.324], [-2.25, -2.25, -6.324], [-4.5, 2.25, -4.631], [-9.0, -2.25, -4.631], [-4.5, -6.751, -4.631], [-4.5, -2.25, -4.631], [-9.0, 2.25, -4.631], [-9.0, -4.501, -2.94], [-9.0, 0.0, -2.94], [-4.5, -4.501, -2.94], [-4.5, 0.0, -2.94], [0.0, 0.0, -2.94], [-11.251, -4.501, -1.47], [-11.251, 0.0, -1.47], [-6.75, -4.501, -1.47], [-6.75, 0.0, -1.47], [-2.25, 0.0, -1.47], [-6.75, 2.25, 0.0], [-11.251, -2.25, 0.0], [-6.75, -6.751, 0.0], [-6.75, -2.25, 0.0], [-2.25, -2.25, 0.0], [-4.5, 2.25, 1.693], [-9.0, -2.25, 1.693], [-4.5, -6.751, 1.693], [-4.5, -2.25, 1.693], [-9.0, 2.25, 1.693], [-9.0, -4.501, 3.384], [-9.0, 0.0, 3.384], [-4.5, -4.501, 3.384], [-4.5, 0.0, 3.384], [0.0, 0.0, 3.384], [-11.251, -4.501, 4.854], [-11.251, 0.0, 4.854], [-6.75, -4.501, 4.854], [-6.75, 0.0, 4.854], [-2.25, 0.0, 4.854], [-6.75, 2.25, 6.324], [-11.251, -2.25, 6.324], [-6.75, -6.751, 6.324], [-6.75, -2.25, 6.324], [-2.25, -2.25, 6.324], [-4.575, 2.18, 8.013], [-8.892, -2.211, 8.127], [-4.418, -6.904, 7.981], [-4.568, -2.232, 8.088], [-9.112, 2.363, 8.192], [-8.055, 0.168, 9.613], [-9.28, -4.629, 9.846], [-12.236, -4.366, 10.103], [-5.126, 0.172, 10.11], [-4.438, -4.928, 9.99], [-2.594, -2.21, 10.37], [-2.064, 0.609, 10.398], [-6.776, -2.616, 10.746], [-8.749, -1.794, 12.541], [-4.9, -1.252, 12.582], [-10.424, 1.142, 12.626], [-6.879, -4.717, 12.942], [-7.42, 0.666, 12.83], [-10.028, -4.273, 12.772], [-12.346, -2.248, 12.954], [-4.12, -4.047, 13.065], [-6.179, -7.534, 13.112], [-4.683, 1.768, 13.207], [-7.931, 3.368, 13.523], [-6.966, -2.481, 14.772], [-10.409, -0.882, 14.817], [-10.064, 2.487, 15.162], [-4.775, -0.018, 15.437], [-7.948, -5.789, 15.508], [-12.487, -3.613, 15.501], [-7.871, 0.17, 15.827], [-3.949, -2.786, 15.689], [-6.708, 2.621, 15.831], [-9.598, -3.452, 15.813], [-4.939, -5.386, 15.848], [-1.939, 0.666, 15.928], [-2.468, -1.135, 18.383], [-3.836, 1.432, 17.858], [-6.854, 1.135, 18.364], [-8.567, 3.547, 17.804], [-3.756, -4.153, 18.147], [-5.482, -1.688, 17.826], [-8.451, -1.839, 18.174], [-9.78, 0.838, 17.76], [-5.389, -7.025, 18.299], [-6.772, -4.289, 17.766], [-10.008, -4.909, 18.199], [-11.339, -2.184, 17.75], [-9.176, 2.249, 20.652], [-1.592, 0.481, 20.913], [-4.7, -0.023, 20.489], [-6.11, 2.657, 21.054], [-10.627, -0.7, 20.6], [-3.304, -2.753, 20.954], [-6.203, -3.137, 20.661], [-7.622, -0.386, 21.15], [-12.187, -3.758, 20.366], [-4.522, -5.608, 20.991], [-7.708, -6.001, 20.295], [-9.239, -3.39, 20.91]]}}, {"contact_face": "(100)", "contact_strains_percent": [-0.2, -0.2], "area_angstrom2": 101.3, "formula": "Cd40Se28Te21Y40Zn32", "electron_barrier_eV": -0.34, "hole_barrier_eV": 1.43, "interface_energy_J_per_m2": -1.37, "rough_electron_barriers_at_the_semiconductors_upper_and_lower_faces_from_the_field_in_its_middle_eV": [-0.63, -0.05], "depth_of_the_deepest_atom_whose_bonding_differs_from_the_bulks_angstrom": 4.6, "k_mesh": [4, 4, 1], "largest_force_eV_per_angstrom": 0.107, "relaxation_settled": true, "thickest_mixed_layer_angstrom": 3.1, "contact_atoms": 72, "contact_atoms_over_3.6_angstrom_from_the_semiconductors": 43, "structure_from_the_learned_potential": {"lattice_angstrom": [[-9.0, 4.501, 0.0], [-4.5, -9.002, 0.0], [1.193, 3.213, 43.711]], "species": ["Zn", "Zn", "Zn", "Zn", "Zn", "Zn", "Zn", "Zn", "Te", "Y", "Y", "Y", "Y", "Y", "Y", "Y", "Se", "Se", "Se", "Se", "Se", "Se", "Cd", "Cd", "Y", "Cd", "Cd", "Cd", "Te", "Te", "Te", "Te", "Te", "Cd", "Cd", "Cd", "Cd", "Cd", "Se", "Se", "Se", "Se", "Se", "Cd", "Cd", "Cd", "Cd", "Cd", "Te", "Te", "Te", "Te", "Te", "Cd", "Cd", "Cd", "Cd", "Cd", "Se", "Se", "Se", "Se", "Se", "Cd", "Cd", "Cd", "Cd", "Cd", "Te", "Te", "Te", "Te", "Te", "Cd", "Cd", "Cd", "Cd", "Cd", "Se", "Se", "Se", "Se", "Se", "Cd", "Cd", "Cd", "Cd", "Cd", "Te", "Te", "Te", "Te", "Te", "Cd", "Cd", "Cd", "Cd", "Cd", "Se", "Se", "Se", "Se", "Se", "Se", "Se", "Y", "Y", "Y", "Y", "Y", "Y", "Y", "Y", "Zn", "Zn", "Zn", "Zn", "Zn", "Zn", "Zn", "Zn", "Y", "Y", "Y", "Y", "Y", "Y", "Y", "Y", "Zn", "Zn", "Zn", "Zn", "Zn", "Zn", "Zn", "Zn", "Y", "Y", "Y", "Y", "Y", "Y", "Y", "Y", "Zn", "Zn", "Zn", "Zn", "Zn", "Zn", "Zn", "Zn", "Y", "Y", "Y", "Y", "Y", "Y", "Y", "Y"], "cartesian_positions_angstrom": [[-4.416, 0.388, -18.207], [-8.2, -0.904, -18.204], [-3.264, -3.345, -18.143], [-6.918, -4.579, -18.104], [-11.341, -2.093, -18.037], [-9.15, 2.4, -17.989], [-5.668, -7.719, -17.986], [-10.09, -5.442, -17.915], [-5.735, -2.246, -16.622], [-6.628, 0.757, -16.182], [-12.345, -4.632, -16.173], [-10.17, 0.316, -16.115], [-8.047, -6.573, -16.082], [-2.857, -1.052, -16.052], [-8.71, -3.041, -16.029], [-4.703, -5.15, -15.919], [-11.327, -2.132, -15.338], [-5.671, -7.853, -15.253], [-8.25, -0.678, -14.299], [-4.571, 0.437, -14.205], [-3.151, -3.234, -14.189], [-7.002, -4.617, -14.141], [-10.364, -5.618, -13.92], [-8.612, 2.349, -13.938], [-5.936, -2.013, -13.496], [-10.997, -3.208, -12.605], [-6.884, -6.374, -12.045], [-2.388, -2.596, -11.649], [-8.7, -2.339, -11.156], [-4.323, -6.75, -11.107], [-4.88, 2.355, -11.001], [-8.789, 2.204, -11.017], [-4.878, -2.233, -10.661], [-8.959, -0.19, -9.372], [-9.0, -4.418, -9.287], [-4.49, -8.977, -9.313], [-4.535, 0.209, -9.203], [-4.486, -4.656, -9.15], [-11.263, -4.482, -7.823], [-11.184, -0.008, -7.852], [-6.766, -4.534, -7.794], [-6.797, 0.011, -7.786], [-2.241, 0.011, -7.859], [-6.75, 2.25, -6.324], [-11.251, -2.25, -6.324], [-6.75, -6.751, -6.324], [-6.75, -2.25, -6.324], [-2.25, -2.25, -6.324], [-4.5, 2.25, -4.631], [-9.0, -2.25, -4.631], [-4.5, -6.751, -4.631], [-4.5, -2.25, -4.631], [-9.0, 2.25, -4.631], [-9.0, -4.501, -2.94], [-9.0, 0.0, -2.94], [-4.5, -4.501, -2.94], [-4.5, 0.0, -2.94], [0.0, 0.0, -2.94], [-11.251, -4.501, -1.47], [-11.251, 0.0, -1.47], [-6.75, -4.501, -1.47], [-6.75, 0.0, -1.47], [-2.25, 0.0, -1.47], [-6.75, 2.25, 0.0], [-11.251, -2.25, 0.0], [-6.75, -6.751, 0.0], [-6.75, -2.25, 0.0], [-2.25, -2.25, 0.0], [-4.5, 2.25, 1.693], [-9.0, -2.25, 1.693], [-4.5, -6.751, 1.693], [-4.5, -2.25, 1.693], [-9.0, 2.25, 1.693], [-9.0, -4.501, 3.384], [-9.0, 0.0, 3.384], [-4.5, -4.501, 3.384], [-4.5, 0.0, 3.384], [0.0, 0.0, 3.384], [-11.251, -4.501, 4.854], [-11.251, 0.0, 4.854], [-6.75, -4.501, 4.854], [-6.75, 0.0, 4.854], [-2.25, 0.0, 4.854], [-6.75, 2.25, 6.324], [-11.251, -2.25, 6.324], [-6.75, -6.751, 6.324], [-6.75, -2.25, 6.324], [-2.25, -2.25, 6.324], [-4.513, 2.09, 8.034], [-9.001, -2.262, 8.098], [-4.521, -6.437, 8.076], [-4.48, -2.575, 8.073], [-8.99, 2.394, 8.038], [-8.577, -4.604, 9.505], [-9.386, 0.081, 9.515], [-0.239, 0.258, 9.509], [-4.268, -0.27, 9.512], [-4.5, -4.502, 10.575], [-2.253, 0.0, 11.461], [-12.378, -3.387, 11.816], [-5.636, -1.114, 11.805], [-7.852, -5.543, 11.877], [-10.158, 1.04, 11.87], [-6.756, 2.25, 11.944], [-9.006, -2.25, 12.168], [-5.635, -6.787, 13.164], [-3.377, -2.221, 13.161], [-6.63, -3.39, 13.189], [-9.076, 3.383, 13.12], [-4.435, 1.111, 13.118], [-11.381, -1.111, 13.19], [-10.159, -4.529, 13.247], [-7.85, 0.025, 13.248], [-4.503, -4.502, 14.989], [-9.001, -2.254, 15.077], [-2.251, -0.0, 15.075], [-6.752, 2.251, 15.148], [-7.886, -5.619, 15.148], [-5.634, -1.105, 15.168], [-10.115, 1.118, 15.142], [-12.365, -3.397, 15.171], [-7.888, -0.012, 16.825], [-4.496, 1.129, 16.764], [-10.12, -4.491, 16.83], [-6.754, -3.372, 16.775], [-3.385, -2.27, 16.75], [-9.011, 3.371, 16.762], [-5.615, -6.733, 16.753], [-11.248, -1.128, 16.77], [-10.137, 1.132, 18.56], [-6.749, 2.253, 18.564], [-12.39, -3.375, 18.551], [-8.999, -2.251, 18.606], [-5.607, -1.113, 18.544], [-2.256, 0.007, 18.526], [-7.864, -5.631, 18.548], [-4.497, -4.502, 18.563], [-7.859, 0.012, 20.365], [-4.501, 1.14, 20.362], [-10.126, -4.52, 20.378], [-6.747, -3.371, 20.333], [-3.382, -2.23, 20.34], [-9.007, 3.379, 20.334], [-5.645, -6.76, 20.349], [-11.252, -1.136, 20.335], [-10.142, 1.111, 22.066], [-6.725, 2.249, 22.205], [-12.374, -3.375, 22.116], [-9.006, -2.258, 22.091], [-5.589, -1.063, 22.168], [-2.307, 0.02, 22.176], [-7.889, -5.633, 22.204], [-4.483, -4.513, 22.06], [-7.956, -0.057, 23.918], [-4.516, 1.174, 24.032], [-10.156, -4.383, 23.982], [-6.706, -3.357, 23.831], [-3.364, -2.323, 23.916], [-9.036, 3.351, 23.835], [-5.56, -6.744, 23.926], [-11.254, -1.124, 23.916]]}, "structure_relaxed_in_r2scan": {"lattice_angstrom": [[-9.0, 4.501, 0.0], [-4.5, -9.002, 0.0], [1.197, 3.185, 43.73]], "species": ["Zn", "Zn", "Zn", "Zn", "Zn", "Zn", "Zn", "Zn", "Te", "Y", "Y", "Y", "Y", "Y", "Y", "Y", "Se", "Se", "Se", "Se", "Se", "Se", "Cd", "Cd", "Y", "Cd", "Cd", "Cd", "Te", "Te", "Te", "Te", "Te", "Cd", "Cd", "Cd", "Cd", "Cd", "Se", "Se", "Se", "Se", "Se", "Cd", "Cd", "Cd", "Cd", "Cd", "Te", "Te", "Te", "Te", "Te", "Cd", "Cd", "Cd", "Cd", "Cd", "Se", "Se", "Se", "Se", "Se", "Cd", "Cd", "Cd", "Cd", "Cd", "Te", "Te", "Te", "Te", "Te", "Cd", "Cd", "Cd", "Cd", "Cd", "Se", "Se", "Se", "Se", "Se", "Cd", "Cd", "Cd", "Cd", "Cd", "Te", "Te", "Te", "Te", "Te", "Cd", "Cd", "Cd", "Cd", "Cd", "Se", "Se", "Se", "Se", "Se", "Se", "Se", "Y", "Y", "Y", "Y", "Y", "Y", "Y", "Y", "Zn", "Zn", "Zn", "Zn", "Zn", "Zn", "Zn", "Zn", "Y", "Y", "Y", "Y", "Y", "Y", "Y", "Y", "Zn", "Zn", "Zn", "Zn", "Zn", "Zn", "Zn", "Zn", "Y", "Y", "Y", "Y", "Y", "Y", "Y", "Y", "Zn", "Zn", "Zn", "Zn", "Zn", "Zn", "Zn", "Zn", "Y", "Y", "Y", "Y", "Y", "Y", "Y", "Y"], "cartesian_positions_angstrom": [[-4.413, 0.436, -18.194], [-8.186, -0.883, -18.186], [-3.273, -3.321, -18.133], [-6.922, -4.551, -18.093], [-11.362, -2.046, -18.034], [-9.137, 2.398, -18.053], [-5.692, -7.678, -18.008], [-10.109, -5.466, -17.991], [-5.724, -2.309, -16.677], [-6.598, 0.765, -16.175], [-12.409, -4.59, -16.27], [-10.144, 0.318, -16.127], [-8.02, -6.572, -16.098], [-2.863, -1.024, -16.075], [-8.723, -3.056, -15.994], [-4.685, -5.194, -15.933], [-11.321, -2.119, -15.344], [-5.683, -7.857, -15.216], [-8.202, -0.676, -14.301], [-4.538, 0.443, -14.18], [-3.128, -3.214, -14.208], [-6.966, -4.598, -14.116], [-10.364, -5.537, -14.187], [-8.533, 2.374, -13.931], [-5.843, -2.009, -13.57], [-10.962, -3.386, -12.554], [-6.893, -6.38, -12.078], [-2.383, -2.595, -11.699], [-8.74, -2.305, -11.078], [-4.329, -6.745, -11.09], [-4.854, 2.316, -10.944], [-8.796, 2.218, -10.992], [-4.864, -2.231, -10.662], [-8.976, -0.158, -9.339], [-9.002, -4.431, -9.286], [-4.499, -8.961, -9.311], [-4.511, 0.192, -9.174], [-4.503, -4.655, -9.166], [-11.273, -4.484, -7.787], [-11.21, -0.004, -7.807], [-6.767, -4.529, -7.753], [-6.792, 0.01, -7.745], [-2.224, 0.004, -7.802], [-6.75, 2.25, -6.324], [-11.251, -2.25, -6.324], [-6.75, -6.751, -6.324], [-6.75, -2.25, -6.324], [-2.25, -2.25, -6.324], [-4.5, 2.25, -4.631], [-9.0, -2.25, -4.631], [-4.5, -6.751, -4.631], [-4.5, -2.25, -4.631], [-9.0, 2.25, -4.631], [-9.0, -4.501, -2.94], [-9.0, 0.0, -2.94], [-4.5, -4.501, -2.94], [-4.5, 0.0, -2.94], [0.0, 0.0, -2.94], [-11.251, -4.501, -1.47], [-11.251, 0.0, -1.47], [-6.75, -4.501, -1.47], [-6.75, 0.0, -1.47], [-2.25, 0.0, -1.47], [-6.75, 2.25, 0.0], [-11.251, -2.25, 0.0], [-6.75, -6.751, 0.0], [-6.75, -2.25, 0.0], [-2.25, -2.25, 0.0], [-4.5, 2.25, 1.693], [-9.0, -2.25, 1.693], [-4.5, -6.751, 1.693], [-4.5, -2.25, 1.693], [-9.0, 2.25, 1.693], [-9.0, -4.501, 3.384], [-9.0, 0.0, 3.384], [-4.5, -4.501, 3.384], [-4.5, 0.0, 3.384], [0.0, 0.0, 3.384], [-11.251, -4.501, 4.854], [-11.251, 0.0, 4.854], [-6.75, -4.501, 4.854], [-6.75, 0.0, 4.854], [-2.25, 0.0, 4.854], [-6.75, 2.25, 6.324], [-11.251, -2.25, 6.324], [-6.75, -6.751, 6.324], [-6.75, -2.25, 6.324], [-2.25, -2.25, 6.324], [-4.513, 2.079, 8.042], [-8.999, -2.258, 8.079], [-4.525, -6.435, 8.044], [-4.476, -2.572, 8.043], [-8.988, 2.412, 8.042], [-8.504, -4.6, 9.516], [-9.472, 0.085, 9.523], [-0.246, 0.282, 9.554], [-4.259, -0.29, 9.555], [-4.505, -4.502, 10.635], [-2.253, -0.004, 11.48], [-12.386, -3.366, 11.828], [-5.625, -1.14, 11.827], [-7.819, -5.562, 11.892], [-10.187, 1.053, 11.888], [-6.755, 2.248, 11.907], [-9.004, -2.254, 12.127], [-5.619, -6.766, 13.209], [-3.39, -2.246, 13.2], [-6.663, -3.383, 13.212], [-9.051, 3.38, 13.125], [-4.458, 1.114, 13.126], [-11.345, -1.126, 13.209], [-10.157, -4.533, 13.225], [-7.853, 0.028, 13.224], [-4.503, -4.504, 14.964], [-9.003, -2.254, 15.097], [-2.257, 0.002, 15.12], [-6.751, 2.25, 15.173], [-7.889, -5.622, 15.16], [-5.644, -1.112, 15.182], [-10.12, 1.119, 15.147], [-12.363, -3.387, 15.188], [-7.892, -0.007, 16.798], [-4.509, 1.126, 16.759], [-10.123, -4.489, 16.8], [-6.758, -3.366, 16.772], [-3.384, -2.271, 16.777], [-9.004, 3.367, 16.756], [-5.614, -6.738, 16.785], [-11.242, -1.128, 16.775], [-10.138, 1.124, 18.554], [-6.756, 2.252, 18.52], [-12.381, -3.379, 18.527], [-9.008, -2.254, 18.608], [-5.62, -1.112, 18.521], [-2.258, -0.001, 18.508], [-7.872, -5.628, 18.521], [-4.495, -4.51, 18.578], [-7.848, 0.013, 20.347], [-4.499, 1.139, 20.36], [-10.128, -4.533, 20.375], [-6.747, -3.368, 20.33], [-3.386, -2.225, 20.322], [-9.012, 3.384, 20.331], [-5.656, -6.772, 20.342], [-11.253, -1.145, 20.329], [-10.135, 1.108, 22.06], [-6.737, 2.235, 22.212], [-12.38, -3.383, 22.13], [-9.0, -2.264, 22.086], [-5.593, -1.056, 22.15], [-2.306, 0.009, 22.168], [-7.887, -5.622, 22.201], [-4.491, -4.525, 22.067], [-7.973, -0.066, 23.908], [-4.509, 1.189, 24.017], [-10.158, -4.384, 23.963], [-6.695, -3.354, 23.808], [-3.359, -2.35, 23.875], [-9.047, 3.327, 23.832], [-5.541, -6.737, 23.921], [-11.249, -1.107, 23.928]]}}, {"contact_face": "(100)", "contact_strains_percent": [-5.9, -5.9], "area_angstrom2": 101.3, "formula": "Cd40Se27Te22Y36Zn27", "electron_barrier_eV": -0.34, "hole_barrier_eV": 1.44, "interface_energy_J_per_m2": -1.5, "rough_electron_barriers_at_the_semiconductors_upper_and_lower_faces_from_the_field_in_its_middle_eV": [-0.48, -0.21], "k_mesh": [4, 4, 1], "largest_force_eV_per_angstrom": 0.099, "relaxation_settled": true, "thickest_mixed_layer_angstrom": 5.3, "contact_atoms": 63, "contact_atoms_over_3.6_angstrom_from_the_semiconductors": 33, "structure_from_the_learned_potential": {"lattice_angstrom": [[-9.0, 4.501, 0.0], [-4.5, -9.002, 0.0], [-1.63, 5.954, 41.753]], "species": ["Zn", "Zn", "Zn", "Zn", "Zn", "Zn", "Zn", "Zn", "Se", "Zn", "Cd", "Y", "Y", "Y", "Y", "Y", "Y", "Cd", "Se", "Cd", "Se", "Se", "Se", "Se", "Te", "Y", "Cd", "Y", "Cd", "Y", "Te", "Te", "Te", "Te", "Te", "Cd", "Cd", "Cd", "Cd", "Cd", "Se", "Se", "Se", "Se", "Se", "Cd", "Cd", "Cd", "Cd", "Cd", "Te", "Te", "Te", "Te", "Te", "Cd", "Cd", "Cd", "Cd", "Cd", "Se", "Se", "Se", "Se", "Se", "Cd", "Cd", "Cd", "Cd", "Cd", "Te", "Te", "Te", "Te", "Te", "Cd", "Cd", "Cd", "Cd", "Cd", "Se", "Se", "Se", "Se", "Se", "Cd", "Cd", "Cd", "Cd", "Cd", "Te", "Te", "Te", "Te", "Te", "Cd", "Cd", "Cd", "Cd", "Cd", "Y", "Te", "Se", "Se", "Se", "Se", "Se", "Y", "Se", "Y", "Y", "Y", "Y", "Y", "Y", "Zn", "Y", "Zn", "Zn", "Zn", "Zn", "Zn", "Zn", "Zn", "Zn", "Y", "Y", "Y", "Y", "Y", "Y", "Y", "Y", "Y", "Zn", "Zn", "Zn", "Zn", "Zn", "Zn", "Zn", "Zn", "Zn", "Y", "Y", "Y", "Y", "Y", "Y", "Y", "Y", "Y"], "cartesian_positions_angstrom": [[-4.337, -1.214, -18.645], [-11.844, -1.138, -18.669], [-10.11, -5.544, -18.457], [-6.744, -6.909, -18.405], [-6.1, -4.401, -18.383], [-13.313, -3.541, -18.28], [-8.356, -2.844, -18.328], [-7.435, -0.332, -18.228], [-9.545, 2.84, -17.845], [-3.844, -3.518, -17.85], [-5.376, 1.009, -17.347], [-10.031, 0.205, -16.807], [-2.429, -0.1, -16.464], [-8.234, -5.341, -16.283], [-6.098, -2.259, -16.22], [-4.483, -5.915, -16.094], [-7.516, 3.052, -15.899], [-10.727, -3.151, -17.111], [-3.342, -2.565, -15.467], [-7.642, 0.115, -14.771], [-4.315, 1.157, -14.804], [-6.291, -4.542, -14.34], [-11.023, -0.875, -14.294], [-10.143, -4.613, -14.306], [-0.45, 0.24, -14.119], [-1.621, -2.729, -13.24], [-6.652, -1.811, -12.96], [-7.004, -6.805, -12.956], [-6.977, 1.98, -12.748], [-11.378, -2.92, -12.593], [-4.222, -2.251, -11.38], [-8.909, -2.273, -11.016], [-4.727, 2.222, -10.954], [-4.741, -6.67, -10.858], [-9.078, 2.282, -10.752], [-4.473, -0.157, -9.422], [-4.473, -4.26, -9.348], [-8.964, -4.494, -9.249], [-8.979, -0.082, -9.191], [-4.566, -8.917, -9.107], [-11.242, -4.487, -7.809], [-11.275, 0.005, -7.821], [-6.707, -4.479, -7.837], [-6.682, -0.036, -7.844], [-2.345, -0.005, -7.785], [-6.75, 2.25, -6.324], [-11.251, -2.25, -6.324], [-6.75, -6.751, -6.324], [-6.75, -2.25, -6.324], [-2.25, -2.25, -6.324], [-4.5, 2.25, -4.631], [-9.0, -2.25, -4.631], [-4.5, -6.751, -4.631], [-4.5, -2.25, -4.631], [-9.0, 2.25, -4.631], [-9.0, -4.501, -2.94], [-9.0, 0.0, -2.94], [-4.5, -4.501, -2.94], [-4.5, 0.0, -2.94], [0.0, 0.0, -2.94], [-11.251, -4.501, -1.47], [-11.251, 0.0, -1.47], [-6.75, -4.501, -1.47], [-6.75, 0.0, -1.47], [-2.25, 0.0, -1.47], [-6.75, 2.25, 0.0], [-11.251, -2.25, 0.0], [-6.75, -6.751, 0.0], [-6.75, -2.25, 0.0], [-2.25, -2.25, 0.0], [-4.5, 2.25, 1.693], [-9.0, -2.25, 1.693], [-4.5, -6.751, 1.693], [-4.5, -2.25, 1.693], [-9.0, 2.25, 1.693], [-9.0, -4.501, 3.384], [-9.0, 0.0, 3.384], [-4.5, -4.501, 3.384], [-4.5, 0.0, 3.384], [0.0, 0.0, 3.384], [-11.251, -4.501, 4.854], [-11.251, 0.0, 4.854], [-6.75, -4.501, 4.854], [-6.75, 0.0, 4.854], [-2.25, 0.0, 4.854], [-6.75, 2.25, 6.324], [-11.251, -2.25, 6.324], [-6.75, -6.751, 6.324], [-6.75, -2.25, 6.324], [-2.25, -2.25, 6.324], [-4.55, 2.157, 8.359], [-8.977, -2.139, 8.079], [-4.512, -6.746, 7.996], [-4.484, -2.51, 7.942], [-9.016, 2.354, 7.969], [-4.179, -0.356, 9.603], [-13.577, -4.46, 9.665], [-9.147, 0.146, 9.674], [-4.377, -4.6, 9.803], [-8.219, -3.771, 10.323], [-9.625, -6.349, 11.382], [-11.322, -3.836, 11.317], [-2.264, -4.072, 11.39], [-2.084, -0.249, 11.444], [-5.662, -1.779, 11.502], [-7.687, 1.352, 11.642], [-5.658, -5.892, 11.811], [-6.842, -3.827, 13.175], [-8.994, -2.003, 13.146], [-3.265, -6.049, 13.218], [-8.579, 3.605, 13.195], [-3.431, -2.059, 13.19], [-6.466, -0.213, 13.697], [-6.713, -7.606, 13.801], [-9.657, 0.584, 13.9], [-4.922, 2.098, 14.36], [-10.18, -4.144, 14.732], [-4.158, -7.786, 15.351], [-1.516, -1.313, 15.45], [-3.016, -3.938, 15.434], [-7.352, 2.029, 15.503], [-4.126, -0.138, 15.547], [-5.538, -2.544, 15.519], [-7.627, -5.474, 15.562], [-8.454, -1.67, 15.631], [-5.031, 2.457, 17.466], [-7.964, -3.552, 17.763], [-6.52, -0.509, 17.448], [-2.029, 0.987, 17.491], [-5.103, -5.17, 16.951], [-3.548, -2.131, 17.708], [-8.072, 4.001, 17.592], [-11.078, -1.955, 17.312], [-9.526, 0.921, 17.418], [-7.347, 1.756, 19.328], [-10.336, -4.097, 19.382], [-8.894, -1.346, 19.378], [-4.243, 0.193, 19.335], [-6.922, -5.72, 19.535], [-5.639, -3.236, 19.552], [-1.305, -1.285, 19.361], [-4.257, -7.062, 19.424], [-3.083, -4.508, 19.42], [-5.021, 2.523, 21.037], [-7.956, -3.563, 21.532], [-6.586, -0.555, 21.003], [-2.049, 0.841, 21.246], [-4.962, -5.259, 21.797], [-3.59, -2.046, 21.422], [-8.073, 3.963, 21.268], [-10.883, -1.977, 21.421], [-9.63, 0.997, 21.141]]}, "structure_relaxed_in_r2scan": {"lattice_angstrom": [[-9.0, 4.501, 0.0], [-4.5, -9.002, 0.0], [-1.547, 5.992, 41.773]], "species": ["Zn", "Zn", "Zn", "Zn", "Zn", "Zn", "Zn", "Zn", "Se", "Zn", "Cd", "Y", "Y", "Y", "Y", "Y", "Y", "Cd", "Se", "Cd", "Se", "Se", "Se", "Se", "Te", "Y", "Cd", "Y", "Cd", "Y", "Te", "Te", "Te", "Te", "Te", "Cd", "Cd", "Cd", "Cd", "Cd", "Se", "Se", "Se", "Se", "Se", "Cd", "Cd", "Cd", "Cd", "Cd", "Te", "Te", "Te", "Te", "Te", "Cd", "Cd", "Cd", "Cd", "Cd", "Se", "Se", "Se", "Se", "Se", "Cd", "Cd", "Cd", "Cd", "Cd", "Te", "Te", "Te", "Te", "Te", "Cd", "Cd", "Cd", "Cd", "Cd", "Se", "Se", "Se", "Se", "Se", "Cd", "Cd", "Cd", "Cd", "Cd", "Te", "Te", "Te", "Te", "Te", "Cd", "Cd", "Cd", "Cd", "Cd", "Y", "Te", "Se", "Se", "Se", "Se", "Se", "Y", "Se", "Y", "Y", "Y", "Y", "Y", "Y", "Zn", "Y", "Zn", "Zn", "Zn", "Zn", "Zn", "Zn", "Zn", "Zn", "Y", "Y", "Y", "Y", "Y", "Y", "Y", "Y", "Y", "Zn", "Zn", "Zn", "Zn", "Zn", "Zn", "Zn", "Zn", "Zn", "Y", "Y", "Y", "Y", "Y", "Y", "Y", "Y", "Y"], "cartesian_positions_angstrom": [[-4.463, -1.296, -18.599], [-11.913, -1.197, -18.706], [-10.121, -5.602, -18.431], [-6.676, -6.904, -18.376], [-6.018, -4.375, -18.448], [-13.294, -3.6, -18.238], [-8.304, -2.858, -18.323], [-7.337, -0.433, -18.356], [-9.577, 2.707, -17.858], [-3.771, -3.537, -17.73], [-5.568, 1.006, -17.145], [-9.936, 0.028, -16.901], [-2.446, -0.105, -16.488], [-8.23, -5.361, -16.286], [-6.132, -2.295, -16.203], [-4.494, -5.986, -16.086], [-7.614, 3.22, -15.911], [-10.675, -3.172, -17.142], [-3.394, -2.523, -15.412], [-7.598, 0.218, -14.801], [-4.242, 1.158, -14.754], [-6.305, -4.539, -14.316], [-11.062, -0.901, -14.312], [-10.15, -4.617, -14.301], [-0.507, 0.228, -14.049], [-1.62, -2.78, -13.289], [-6.672, -1.699, -12.943], [-6.97, -6.769, -12.916], [-6.911, 1.992, -12.762], [-11.396, -2.93, -12.607], [-4.243, -2.231, -11.35], [-8.908, -2.266, -10.99], [-4.696, 2.252, -10.89], [-4.719, -6.674, -10.781], [-9.056, 2.281, -10.753], [-4.472, -0.149, -9.409], [-4.452, -4.247, -9.348], [-8.946, -4.465, -9.221], [-8.978, -0.067, -9.199], [-4.567, -8.946, -9.101], [-11.239, -4.489, -7.777], [-11.263, 0.007, -7.789], [-6.684, -4.476, -7.802], [-6.684, -0.032, -7.815], [-2.346, -0.003, -7.753], [-6.75, 2.25, -6.324], [-11.251, -2.25, -6.324], [-6.75, -6.751, -6.324], [-6.75, -2.25, -6.324], [-2.25, -2.25, -6.324], [-4.5, 2.25, -4.631], [-9.0, -2.25, -4.631], [-4.5, -6.751, -4.631], [-4.5, -2.25, -4.631], [-9.0, 2.25, -4.631], [-9.0, -4.501, -2.94], [-9.0, 0.0, -2.94], [-4.5, -4.501, -2.94], [-4.5, 0.0, -2.94], [0.0, 0.0, -2.94], [-11.251, -4.501, -1.47], [-11.251, 0.0, -1.47], [-6.75, -4.501, -1.47], [-6.75, 0.0, -1.47], [-2.25, 0.0, -1.47], [-6.75, 2.25, 0.0], [-11.251, -2.25, 0.0], [-6.75, -6.751, 0.0], [-6.75, -2.25, 0.0], [-2.25, -2.25, 0.0], [-4.5, 2.25, 1.693], [-9.0, -2.25, 1.693], [-4.5, -6.751, 1.693], [-4.5, -2.25, 1.693], [-9.0, 2.25, 1.693], [-9.0, -4.501, 3.384], [-9.0, 0.0, 3.384], [-4.5, -4.501, 3.384], [-4.5, 0.0, 3.384], [0.0, 0.0, 3.384], [-11.251, -4.501, 4.854], [-11.251, 0.0, 4.854], [-6.75, -4.501, 4.854], [-6.75, 0.0, 4.854], [-2.25, 0.0, 4.854], [-6.75, 2.25, 6.324], [-11.251, -2.25, 6.324], [-6.75, -6.751, 6.324], [-6.75, -2.25, 6.324], [-2.25, -2.25, 6.324], [-4.578, 2.271, 8.242], [-8.97, -2.146, 8.079], [-4.516, -6.767, 8.002], [-4.493, -2.521, 7.895], [-9.027, 2.405, 7.958], [-4.474, -0.286, 9.46], [-13.759, -4.466, 9.795], [-9.091, 0.181, 9.654], [-4.396, -4.584, 9.809], [-8.275, -3.815, 10.329], [-9.516, -6.458, 11.421], [-11.382, -3.97, 11.256], [-2.227, -4.041, 11.311], [-2.512, -0.064, 11.254], [-5.737, -1.874, 11.463], [-7.655, 1.329, 11.691], [-5.622, -5.894, 11.811], [-6.853, -3.875, 13.201], [-9.058, -2.05, 13.156], [-3.177, -6.097, 13.11], [-8.3, 3.567, 13.528], [-3.446, -2.08, 13.107], [-6.469, -0.28, 13.705], [-6.641, -7.705, 13.752], [-9.665, 0.609, 13.848], [-4.889, 2.1, 14.358], [-10.051, -4.138, 14.872], [-4.102, -7.687, 15.378], [-1.596, -1.302, 15.4], [-3.086, -3.976, 15.35], [-7.197, 1.908, 15.644], [-4.119, -0.102, 15.61], [-5.49, -2.557, 15.509], [-7.535, -5.642, 15.651], [-8.48, -1.594, 15.617], [-4.969, 2.497, 17.596], [-7.911, -3.495, 17.734], [-6.497, -0.534, 17.478], [-1.953, 0.982, 17.491], [-5.062, -5.146, 17.12], [-3.546, -2.143, 17.747], [-8.038, 4.016, 17.597], [-11.04, -1.963, 17.283], [-9.522, 0.934, 17.33], [-7.359, 1.708, 19.277], [-10.27, -4.061, 19.373], [-8.959, -1.307, 19.37], [-4.19, 0.208, 19.343], [-6.988, -5.724, 19.563], [-5.616, -3.252, 19.602], [-1.278, -1.367, 19.332], [-4.16, -7.04, 19.434], [-2.914, -4.501, 19.421], [-5.035, 2.501, 21.098], [-7.949, -3.624, 21.608], [-6.549, -0.639, 20.963], [-1.98, 0.849, 21.174], [-4.928, -5.243, 21.75], [-3.548, -2.062, 21.429], [-8.035, 3.971, 21.163], [-10.807, -1.963, 21.594], [-9.553, 0.993, 21.191]]}}], "notes_on_the_results": {"notes": ["in cells 1, 2 and 3 the two interfaces together are rich in the semiconductor's anions, as the search could choose among a face's endings and add atoms; a real contact with fewer to draw on could have another barrier", "at electron barriers under 0.14 eV the Fermi level is inside r²SCAN's own conduction band, whose electrons may hold the barrier up", "in all of its cells the two crystals have mixed, so the interface isn't abrupt: the barrier there is that of the mixed layer found, and not of the contact's own crystal and face, and the interface energy includes the heat of that reaction, as far as this thin cell and short search let it go", "the search could add or remove atoms at the chemical potentials given, as if from a reservoir, and the interface energy includes what that gained; had the two crystals been their only source, with pure elements left over or the alloy's proportions shifted, the same cells would give −0.82 J/m², or less if those elements reacted in turn", "along (001) this ordered alloy is a stack of pure planes, and the search tried only three of each face's four endings, so which parent compound's layer meets the contact, and a surplus of up to a plane, may come from that limit or from only a slight preference"]}, "run_times": ["structure search with the learned potential PET-MAD, 3 runs (152 to 161 atoms): 478 to 762 s each on 16 vCPUs (Intel Xeon).", "r²SCAN relaxation in our DFT code, 2 runs (155 to 161 atoms): 144 to 270 s each on 60 vCPUs (AMD EPYC).", "r²SCAN single point in our DFT code (155 atoms): 1,429 s on 60 vCPUs (Intel Xeon).", "r²SCAN single point in our DFT code, 2 runs (152 to 161 atoms): 282 to 292 s each on 60 vCPUs (AMD EPYC).", "r²SCAN relaxation in our DFT code (152 atoms): 1,126 s on 16 vCPUs (Intel Xeon)."]}